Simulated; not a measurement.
{"formula": "Y3NiSi3", "space_group": "C2/m", "property": "orbital make-up of the electronic states", "method": {"name": "r²SCAN, with Löwdin's projections of the states", "program": "our DFT code", "known_error": "In our tests on 61 crystals, our DFT code and VASP agreed within 0.05 eV on a centre and 1 point on a share nine times in ten, but another choice of orbitals often changes a share by 10 to 60% of itself, and typically moves a centre by 0.1 eV, or by 0.3 for an early metal's d and 0.7 for a metal's p."}, "notes": ["Our DFT code projects the states on free atoms' orbitals, made orthogonal by Löwdin's method, and our own script averages over energy, so counts and shares are approximate.", "A shell's centre is the mean energy of the middle 80% of its filled states, over all its element's atoms, and its marks are the means around their 10% and 90% points. Its count includes its share of the bonds, so a formally empty shell has one too.", "Energies are from the Fermi level, and states are counted down to −12 eV, or −17 for Y 4d and Si 3p. A shell may have gaps between its marks, so its centre is a mean and needn't be a level. Weight in a distant band can pull a mark far out, and the centre too.", "Densities of states are of both spins, and are converged to about 5%, except beside narrow peaks and in dips. Those at the Fermi level are averaged over about 0.1 eV, so beside a steep edge they take in its tail.", "The rest of the states lies in shells that aren't named, such as most elements' outer s, or in no orbital, as between the atoms. Most metals' empty p shells aren't projected on, so their neighbours' counts and shares take in part of that weight.", "The d shell of Y is wide enough to take in part of the neighbours' states, so its weight in the filled states and at the Fermi level can be too high."], "caution": "The crystal's structure or ground state is in some doubt; see the notes after the results.", "values": {"filled_shells": {"Y 4d": {"electrons_per_atom": 2.2, "centre_eV": -2.21, "lower_mark_eV": -6.9, "upper_mark_eV": -0.2}, "Ni 3d": {"electrons_per_atom": 8.9, "centre_eV": -2.01, "lower_mark_eV": -3.2, "upper_mark_eV": -0.9}, "Si 3p": {"electrons_per_atom": 3.0, "centre_eV": -2.81, "lower_mark_eV": -5.6, "upper_mark_eV": -0.9}}, "states_at_the_fermi_level_per_eV_per_atom": 0.58, "mean_states_per_eV_per_atom_in_ranges_from_the_fermi_level": {"−1.5 to 0 eV": 0.66, "−0.3 to 0 eV": 0.71, "0 to 0.3 eV": 0.39, "0 to 1.5 eV": 0.44}, "shares_at_the_fermi_level_percent": {"Y 4d": 59, "Si 3p": 20, "Ni 3d": 14, "the rest": 8}, "states_at_the_fermi_level_per_eV_per_atom_of_its_element": {"Y 4d": 0.8, "Ni 3d": 0.55, "Si 3p": 0.27}}, "structure": {"cell": {"a": 10.375, "b": 4.192, "c": 13.579, "beta": 110.75}, "sites": [["Y", "4i", 0.0309, 0, 0.3813], ["Y", "4i", 0.1017, 0, 0.9215], ["Y", "4i", 0.2485, 0, 0.228], ["Ni", "4i", 0.2521, 0, 0.5988], ["Si", "4i", 0.3575, 0, 0.4576], ["Si", "4i", 0.3868, 0, 0.9233], ["Si", "4i", 0.4505, 0, 0.763]], "relaxed_in": "r²SCAN", "starting_structure": "a calculated one from the Open Quantum Materials Database"}, "ground_state": {"method": "r²SCAN", "program": "our DFT code", "energy_above_hull_meV_per_atom": 31, "magnetic_order": "ferromagnetic", "kind_of_order_is_decided_in_this_method": false}, "notes_on_the_results": {"notes": ["Within 1.5 eV of the Fermi level the density of states, per eV and atom and averaged over about 0.1 eV, is highest (1.00) at the lower end of that range. Within 1.5 eV of the Fermi level it is lowest (0.32) at +0.80 eV.", "The remaining notes are on the crystal's structure and ground state.", "The crystal lies 31 meV per atom above another structure of this formula, one from our own calculations in space group C2/m too but with its atoms arranged differently.", "The magnetic order is undecided, since a rougher run with opposed spins, which are slight within the atomic spheres, ended near or below parallel spins and wasn't followed up. DFT often gives a metal weak moments that the real one lacks, so this one's may not be real."]}, "run_times": {"this_property": ["Our DFT code, r²SCAN single point with density of states (14 atoms, 9×9×9 k-mesh, 17×17×17 k-mesh for the density of states, spin-polarised): 6.5 min on 16 vCPUs (AMD EPYC)."]}}